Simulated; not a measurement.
{"formula": "Ba2PdAu3Sb4", "space_group": "P-4m2", "property": "Bader charges", "method": {"name": "r²SCAN+rVV10, with Bader's analysis of the density", "program": "our DFT code", "known_error": "In our tests on over 100 crystals, our DFT code's and VASP's mean charges of an element differed by 0.01 e in the median, and by about 0.3 e at most, in perchlorates, where our DFT code's match a calculation with all the electrons."}, "notes": ["Sites are numbered by element in the order of the structure's list, and are given only where an element's atoms differ by 0.05 e or more.", "A Bader charge is not an oxidation state: in a salt it's usually smaller, and in an alloy it also counts how the atoms share the space.", "Our own script averages the atoms' charges, and gives any maximum of the density on a bond between two like atoms of a non-metal or metalloid to those atoms.", "Electrons between the atoms, as in an electride, count as an atom's unless the density has a maximum there.", "The values leave out spin–orbit coupling."], "structure": {"cell": {"a": 4.837, "c": 11.035}, "sites": [["Ba", "2g", 0, 0.5, 0.2414], ["Pd", "1a", 0, 0, 0], ["Au", "1b", 0.5, 0.5, 0], ["Au", "2g", 0, 0.5, 0.6333], ["Sb", "1c", 0.5, 0.5, 0.5], ["Sb", "1d", 0, 0, 0.5], ["Sb", "2g", 0, 0.5, 0.8785]], "relaxed_in": "r²SCAN+rVV10", "starting_structure": "a calculated one from the Alexandria database"}, "values": {"mean_charges_e": {"Ba": 1.33, "Pd": -0.5, "Au": -0.78, "Sb": 0.04}, "charges_of_unlike_sites_e": {"Au1": -0.67, "Au2": -0.83, "Sb1": 0.06, "Sb2": 0.08, "Sb3": 0.01}, "mean_basin_volumes_Å3": {"Ba": 26.6, "Pd": 22.4, "Au": 26.0, "Sb": 26.1}}, "ground_state": {"method": "r²SCAN+rVV10", "program": "our DFT code", "energy_above_hull_meV_per_atom": 39, "magnetic_order": "none"}, "run_times": {"this_property": ["Our DFT code, r²SCAN+rVV10 single point with Bader charges (10 atoms, 384 k-points): 1.7 min on 4 vCPUs (Intel Xeon)."]}}